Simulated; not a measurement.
{"formula": "Eu2Co12P7", "space_group": "P-6", "property": "surface energy and work function", "of": {"face": "(1 1 -2 0)", "terminations": ["Eu (out of Eu2P), with CoP at 0.86 Å beneath it as cut", "Co, with EuP (out of Eu2P) at 0.17 Å and Co at 0.29 Å beneath it as cut"]}, "method": {"name": "r²SCAN on a slab", "program": "dft"}, "notes": ["The cut isn't flat, but goes round some atoms.", "The cut breaks 19.5 Co–Co (2.57 to 2.79 Å), 19.5 Eu–Co (2.96 to 3.17 Å), 17.7 Co–P (2.12 to 2.61 Å) and 7.1 Eu–P (2.83 to 2.87 Å) bonds per nm², for the two new faces together.", "The slab's two sides differ, so its energy and stress are their means, and any pair of numbers is in the order of the terminations.", "The slab is bare and stoichiometric. A learned potential (PET-OMat) chose its cut and starting positions, from which r²SCAN relaxed it, with its middle held.", "The remaining notes are on the crystal's structure and ground state.", "r²SCAN puts Eu's filled 4f levels too high, which narrows the gap of a compound of divalent Eu or closes it, and its volume can be 5% too small. It also binds trivalent Eu too weakly, by about 0.6 eV for each Eu atom beyond its usual error, in our test against measurement. r²SCAN puts the magnetic metals Cr, Fe and Co too low in energy beside many of their compounds, so one that has been made can seem unstable, most of all where that element is among its competing phases.", "r²SCAN can give a metal moments that are too large, or that the real one lacks, and can choose the wrong order."], "caution": "Some of these results are doubtful; see the notes after them.", "values": {"mean_surface_energy_J_per_m2": null, "work_function_eV": null}, "structure": {"cell": {"a": 8.972, "c": 3.639}, "sites": [["Eu", "1a", 0, 0, 0], ["Eu", "1d", "1/3", "2/3", 0.5], ["Co", "3j", 0.0912, 0.3904, 0], ["Co", "3j", 0.395, 0.2161, 0], ["Co", "3k", 0.0495, 0.7625, 0.5], ["Co", "3k", 0.5494, 0.1265, 0.5], ["P", "1e", "2/3", "1/3", 0], ["P", "3j", 0.0774, 0.636, 0], ["P", "3k", 0.2665, 0.0426, 0.5]], "relaxed_in": "r²SCAN", "starting_structure": "a calculated one from the Materials Project", "slab": {"atoms": 63, "thickness_A": 13.5, "surface_cell": {"a": 3.64, "b": 15.54, "gamma": 90.0}}}, "ground_state": {"method": "r²SCAN", "program": "dft", "energy_above_hull_meV_per_atom": 3, "magnetic_order": "ferromagnetic", "kind_of_order_is_decided_in_this_method": false}, "notes_on_the_results": {"notes": ["The slab, or the cell that it's set against, may not have kept the crystal's state of spins and orbitals. So its figures are unreliable, and none is given as a value.", "The remaining notes are on the crystal's structure and ground state.", "The magnetic order is undecided, since the lowest states are too close to rank with confidence."], "on_the_method": {"known_error": "None applies, since it gives no value."}}, "run_times": {"this_property": ["The learned potential PET-OMat, first guess at the structure, which DFT may not use (21 atoms): 11 s on 4 vCPUs (Intel Xeon).", "The learned potential PET-OMat, screening and relaxations of candidate slabs, 4 runs: from 31 s (at most 96 atoms, 1 face) to 3.0 min (at most 96 atoms, 8 faces) on 16 vCPUs, summing to 5.7 min.", "r²SCAN relaxation in a fixed cell, 4 runs (spin-polarised, cell with vacuum): from 4.5 min (63 atoms, 25 k-points, 7 steps) to 11 min (63 atoms, 30 k-points, 6 steps) on 16 vCPUs (Intel Xeon), summing to 34 min.", "r²SCAN single point, 7 runs (spin-polarised): from 2.8 min (21 atoms, 882 k-points) to 12 min (63 atoms, 60 k-points, cell with vacuum) on 16 vCPUs (Intel Xeon), summing to 49 min.", "Together these used 24 vCPU-hours.", "These runs were for 4 cuts of its faces together."]}}